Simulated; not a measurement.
{"formula": "Mn3O4", "space_group": "I4_1/amd", "property": "the optical frequencies, with the atoms that move in each", "method": {"name": "lattice dynamics at Γ, starting from the crystal as relaxed in rev-vdW-DF2", "program": "VASP 6.6.1", "run_in": "rev-vdW-DF2", "as_run": ["VASP calculated the vibrations at Γ from displacements in rev-vdW-DF2, for the relaxed crystal, in its magnetic order and averaged over that order's domains."], "in_general": "The harmonic frequencies at the zone centre of the primitive cell are calculated in the ground state's own method and magnetic order, for a metal or an insulator. They leave out the longitudinal shift, anharmonicity and the rest of the zone, so they can't show that a crystal is stable. Against 15 or more crystals' measurements, r²SCAN's and HSE06's highest frequency was typically 2 or 3% off, more if soft. Our DFT code gives the force constants, or VASP the forces on displaced atoms, from which our own scripts take them. The scripts impose the crystal's symmetry and the acoustic sum rule, and find the modes."}, "notes": ["VASP calculated the vibrations at Γ from displacements in rev-vdW-DF2, for the relaxed crystal, in its magnetic order and averaged over that order's domains."], "structure": {"origin_choice": 2, "cell": {"a": 5.735, "c": 9.38}, "sites": [["Mn", "4a", 0, 0.75, 0.125], ["Mn", "8d", 0, 0, 0.5], ["O", "16h", 0, 0.025, 0.2559]], "relaxed_in": "rev-vdW-DF2", "starting_structure": "a measured one from the Crystallography Open Database"}, "values": {"lowest_optical_vibration_at_Γ_in_cm⁻¹": 116, "highest_vibration_at_Γ_without_the_longitudinal_shift_in_cm⁻¹": 592}, "notes_on_the_results": {"notes": ["Optical vibrations at Γ in cm⁻¹, each with the element that has the largest share of its kinetic energy: 116 (×2, 82% Mn), 147 (×2, 93% Mn), 154 (×2, 79% Mn), 159 (74% Mn), 167 (93% Mn), 178 (96% Mn), 203 (81% Mn), 218 (×2, 55% O), 245 (88% Mn), 253 (67% O), 271 (×2, 86% O), 279 (100% O), 330 (52% Mn), 333 (76% O), 350 (×2, 53% O), 359 (82% Mn), 366 (100% O), 384 (100% O), 408 (63% O), 439 (81% O), 467 (×2, 94% O), 468 (×2, 67% O), 486 (88% O), 527 (×2, 100% O), 559 (×2, 73% O), 561 (80% O), 571 (98% O), 584 (100% O), 592 (85% O). In a polar crystal these are the transverse frequencies.", "Each element's frequency in cm⁻¹, if one of its atoms moved in every primitive cell, all in step, with the other atoms held, as a root mean square over sites and directions: Mn 263 and O 423. The root mean square of all the frequencies at Γ, with the three acoustic ones as zero, is 363 cm⁻¹."]}, "run_times": {"this_calculation": ["VASP, rev-vdW-DF2 forces in one displaced cell for Γ phonons, 22 runs (14 atoms, 245 k-points, spin-polarised): 8.5 to 18 min each on 16 vCPUs (AMD EPYC), summing to 4.2 h."]}}